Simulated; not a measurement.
{"formula": "Hf4PdC3", "space_group": "R-3m", "property": "Bader charges", "method": {"name": "r²SCAN, with Bader's analysis of the density", "program": "our DFT code", "known_error": "In our tests on over 100 crystals, our DFT code's and VASP's mean charges of an element differed by 0.01 e in the median, and by about 0.3 e at most, in perchlorates, where our DFT code's match a calculation with all the electrons."}, "notes": ["Sites are numbered by element in the order of the structure's list, and are given only where an element's atoms differ by 0.05 e or more.", "A Bader charge is not an oxidation state: in a salt it's usually smaller, and in an alloy it also counts how the atoms share the space.", "Our own script averages the atoms' charges, and gives any maximum of the density on a bond between two like atoms of a non-metal or metalloid to those atoms.", "Electrons between the atoms, as in an electride, count as an atom's unless the density has a maximum there.", "The values leave out spin–orbit coupling."], "structure": {"cell": {"a": 3.277, "c": 36.449}, "sites": [["Hf", "6c", 0, 0, 0.1311], ["Hf", "6c", 0, 0, 0.3922], ["Pd", "3a", 0, 0, 0], ["C", "3b", 0, 0, 0.5], ["C", "6c", 0, 0, 0.2416]], "relaxed_in": "r²SCAN", "starting_structure": "a calculated one, made by putting other elements into a structure from the Materials Project or the Crystallography Open Database and relaxing it with the learned potential PET-OMat"}, "values": {"mean_charges_e": {"Hf": 1.91, "Pd": -1.28, "C": -2.12}, "charges_of_unlike_sites_e": {"Hf1": 2.01, "Hf2": 1.82}, "mean_basin_volumes_Å3": {"Hf": 12.0, "Pd": 23.6, "C": 13.8}}, "ground_state": {"method": "r²SCAN", "program": "our DFT code", "energy_above_hull_meV_per_atom": 57, "magnetic_order": "none"}, "run_times": {"this_property": ["Our DFT code, r²SCAN single point with Bader charges (8 atoms, 1,024 k-points): 32 s on 4 vCPUs (AMD EPYC)."]}}